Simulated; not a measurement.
{"formula": "Ca4Ni3CoSi8O24", "space_group": "P2", "property": "refractive index and optical absorption", "method": {"name": "r²SCAN+U by independent particles, moved to HSE06's gap, without excitons, local fields, phonons or spin–orbit coupling", "program": "dft", "known_error": "We have no test on magnets, and in our tests on 54 other crystals with direct gaps over 1.2 eV, it missed the refractive index measured below the gap by 3% on average."}, "notes": ["In a magnet one shift for all transitions is crude, and those within an ion's own shell, which colour many such crystals, are missing.", "The onsets share the error of HSE06's gap. In our tests on 44 magnetic insulators of 3d metals, HSE06 missed the measured gap, mostly an edge of absorption, by 0.7 eV on average, and was usually too wide.", "The remaining notes are on the crystal's structure and ground state.", "In our tests on oxides, the gap in r²SCAN with a U missed measured ones by 0.5 eV on average, and was about as often too wide as too narrow.", "r²SCAN+U can choose the wrong magnetic order, or give one to a crystal that really has none."], "structure": {"cell": {"a": 5.24, "b": 8.91, "c": 9.759, "beta": 105.36}, "sites": [["Ca", "1a", 0, 0, 0], ["Ca", "1b", 0, 0.9042, 0.5], ["Ca", "1c", 0.5, 0.4053, 0], ["Ca", "1d", 0.5, 0.5013, 0.5], ["Ni", "1a", 0, 0.6118, 0], ["Ni", "1b", 0, 0.2947, 0.5], ["Ni", "1c", 0.5, 0.7935, 0], ["Co", "1d", 0.5, 0.1123, 0.5], ["Si", "2e", 0.1915, 0.2967, 0.212], ["Si", "2e", 0.1911, 0.6091, 0.7131], ["Si", "2e", 0.3072, 0.1101, 0.7879], ["Si", "2e", 0.3088, 0.7946, 0.2864], ["O", "2e", 0.1071, 0.2217, 0.8525], ["O", "2e", 0.1089, 0.6827, 0.3509], ["O", "2e", 0.21, 0.454, 0.1385], ["O", "2e", 0.2107, 0.4518, 0.6396], ["O", "2e", 0.2186, 0.1161, 0.6174], ["O", "2e", 0.2232, 0.789, 0.1157], ["O", "2e", 0.2756, 0.292, 0.3827], ["O", "2e", 0.2768, 0.6157, 0.8838], ["O", "2e", 0.2902, 0.9519, 0.3597], ["O", "2e", 0.2905, 0.9523, 0.8613], ["O", "2e", 0.3935, 0.1848, 0.1491], ["O", "2e", 0.3912, 0.7213, 0.6491]], "relaxed_in": "r²SCAN+U (U = 2.4 eV on Ni and 2.3 eV on Co)", "starting_structure": "a calculated one from the Materials Project"}, "values": {"refractive_index_at_long_wavelengths": 1.73, "electronic_permittivity": 2.98, "refractive_index_at_589_nm": 1.74, "refractive_index_at_589_nm_by_polarisation": {"at 34° from a": 1.72, "along b": 1.74, "at 18° from c": 1.76}, "birefringence_at_long_wavelengths": 0.034, "birefringence_at_589_nm": 0.036, "abbe_number": 62, "onset_of_direct_absorption_at_1_per_μm_eV": 5.25, "onset_above_band_gap_eV": 0.38, "onset_of_direct_absorption_at_10_per_μm_eV": 6.94, "direct_absorption_at_589_nm_per_μm": 0, "efficiency_of_an_ideal_solar_cell_0.5_μm_thick_by_direct_absorption_percent": 0.0}, "ground_state": {"method": "r²SCAN+U", "program": "dft", "energy_above_hull_meV_per_atom": 0, "magnetic_order": "ferrimagnetic"}, "notes_on_the_results": {"notes": ["Every transition is moved up by 1.02 eV, which makes the least direct gap 4.89 eV, as in HSE06. The band gap in HSE06 is 4.87 eV, and without phonons nothing is absorbed between the two. The calculated cell is nearly 2 copies of a smaller one, whose bands it folds together, so the least direct gap here may be an indirect gap of that smaller cell.", "The transition across r²SCAN+U's least direct gap, at Γ in this cell's folded zone, is forbidden or nearly so: its Kane energy 2|p|²/m is under 0.01 eV. The first transition at that point whose mean Kane energy is 1 eV or more lies 1.61 eV higher.", "Direct absorption that is under 1 per μm, but can still matter in a thick piece, begins at the least direct gap of 4.89 eV.", "Some polarisation reaches 1 per μm at 5.22 eV, and each has done so by 5.27 eV. But they don't all reach it at once until 6.09 eV.", "Up to 12 eV, the mean ε₂, smoothed by 0.1 eV, has a peak of 3.5 at 11.3 eV."]}, "run_times": {"this_property": ["HSE06 single point with band energies (40 atoms, 16 k-points, bands at 6 k-points, spin-polarised): 2.5 min on 16 vCPUs (AMD EPYC).", "r²SCAN+U single point with independent-particle optics (40 atoms, 112 k-points, 287 bands, k·p interpolation between the k-points, spin-polarised): 5.2 min on 16 vCPUs (AMD EPYC).", "r²SCAN+U single point with independent-particle optics (40 atoms, 112 k-points, 1 k-point for the optics, 103 empty bands, spin-polarised): 5.3 min on 16 vCPUs (AMD EPYC).", "Together these used 3.5 vCPU-hours."]}}